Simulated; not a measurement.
{"defect": "Mg in place of Al", "place": "2.9 Å from the electrode's outer plane at interface 1", "stack": "amorphous Al₂O₃ between Mo(110) electrodes", "series": ["Mg in place of the oxide's cation, in a stack of amorphous Al₂O₃ between Mo(110) electrodes, by its depth", "Impurities in place of the oxide's cation at interface 1, in a stack of amorphous Al₂O₃ between Mo(110) electrodes, by the element", "Mg in place of the oxide's cation at the interface, for amorphous Al₂O₃ between electrodes, by the electrode"], "model": "The clean cell has 245 atoms and an area of 112 Å², with sides of 10.3 and 10.9 Å. It repeats the electrode and the oxide with no vacuum, so it's a shorted capacitor with two interfaces, whose outer planes of metal are 18.4 Å apart. The electrode is 5 atomic planes of bcc Mo(110). It has r²SCAN's lattice. The oxide has its exact formula, with no further oxygen for the electrode. So thin a glass lies partly in layers along the electrodes. The learned potential PET-MAD melted the oxide and cooled it over 19 ps to its bulk's density, with springs that kept the electrode whole and the layers from mixing. r²SCAN took the lowest of 3 such stacks, moved oxygen between its faces and its middle to let out a frozen charge, tried 56 local disturbances on it (none of the last round lowered it by over 0.06 eV), and relaxed its atoms and period. It is one model, and a real interface has many structures. A barrier comes from a straight line through the oxide's inner potentials, extended towards the metal, though in a glass they can bend. ", "method": "Plane-wave PAW DFT, with waves that fade out about a cutoff of 510 eV and end at 561, a shifted 2×2×1 k-mesh and 0.2 eV of Gaussian smearing, extrapolated to none. The meta-GGA r²SCAN relaxed all the atoms. The screened hybrid HSE06, the meta-GGA LAK and the GGA PBEsol are single points on its structures. Each functional's last run had a search for lower electronic states, and a free spin unless a note says otherwise. A hybrid gives the oxide the widest gap of these, and is the least suited to the metal. The learned potential PET-MAD relaxed 16 starts at this site. r²SCAN relaxed 3 of the resulting forms. Before r²SCAN's lowest form was chosen, another learned potential relaxed 64 distortions of the best so far, and r²SCAN relaxed 2 of the new forms that it gave. The lattice is the clean stack's. Every formation energy includes r²SCAN's step to a 4×4×1 mesh, which is +0.02 eV. The oxide's band edges are its bulk's in the same functional, lined up by the potential at its inner atoms. A glass's lie in the tails of its bands. The cell is neutral, so any charge on the defect comes from the electrodes, whose Fermi level sets it. Every value is for this cell's 8.9 × 10¹³ defects per cm², with no correction to a lone defect. Inside the oxide that density favours smaller charges, lowers a positive defect's levels and raises a negative one's. No value has vibrations or temperature.", "known_errors": "Against 10 measured barriers for electrons, in stacks with stoichiometric interfaces, HSE06 was 1.34 eV off on average (42% of their size), mostly too low. That failed our check, as it did no better between like cases than predicting no change. Against 8 measured barriers for electrons, in stacks with oxidised interfaces, HSE06 was 0.80 eV off on average (25% of their size), mostly too low. That failed our check, as it did no better between like cases than predicting no change. A defect's shift of the barrier had the measured sign in 9 of 9 cases in HSE06, as a median over sites, though 7 of those medians were under 0.1 eV. No formation energy or size of a shift was checked. Where this model's barriers differ from a real gate's, a defect inside the oxide can take another charge there, and its energy differs by about its charge times that. In r²SCAN, doubling the cell's area (at one k-point) lowered the formation energies of charged defects inside the oxide by 0.07 to 0.21 eV in HfO₂ (four cases, averaging 3.5% of their mean size) and by 0.4 to 0.5 eV in SiO₂ (three, 23%). It moved two in amorphous Al₂O₃ by −0.1 and +0.7 eV, the second of which had rebuilt the small cell's glass, and two at an interface by up to 0.06 eV. A harder search, from other random starts, agreed within 0.02 eV in 22 of 23 sampled cases, and lowered one O vacancy in a glass by 1.4 eV (23%). Both used only PET-MAD. Further starts from another learned potential lowered 5 of 50 cases by over 0.1 eV, by a median of 0.4 eV (19%) and up to 4.8, and the method says whether this case had those. No search annealed, so a lower form can still be missed, above all in a glass.", "notes": ["In r²SCAN O126 has left its site, 3.9 Å from the electrode's outer plane at interface 1, in the amorphous Al₂O₃, for a place 1.9 Å away and 2.7 Å from the electrode's outer plane at interface 1. So the values are of the defect together with that rearrangement.", "In r²SCAN the bonding also changed over 5 Å from the defect (11 bonds), which is particular to this model, and the bands' shifts include that dipole. Atoms there moved by up to 1.8 Å, so in another cell the energy could differ by half an eV or more.", "The barrier's shift is this form's, and not the defect's in general. In r²SCAN another form, in which no atom has left its site, is 0.85 eV higher, and at this cell's density shifts it by +0.26 eV instead of −0.17."], "conventions": "A formation energy exchanges atoms with hcp Mg and fcc Al. A solid element has its r²SCAN structure and no spin, and a hybrid's energy for a metal is a doubtful zero. Edges and peaks count from the Fermi level, and the near atoms' places from the defect, with z rising through the oxide from interface 1 to 2. The barrier runs from the Fermi level to the oxide's conduction edge. The bands' shift fades towards a far electrode because the two are shorted. The barrier's shift follows that of the bands back to the nearer interface, and a positive one raises the electrode's effective work function. A peak is one in the density of Kohn–Sham states on the oxide's atoms near the defect, between −5 and +2.8 eV, and isn't a charge transition level. An orbital of both spins that lay wholly on those atoms would count as two states.", "the_site_in_the_clean_stack_in_r²SCAN": [{"atom": "Al180", "bonds_angstrom": ["O 1.72", "O 1.76", "O 1.77", "O 1.79"], "bader_charge": 2.58}], "formation_energy_eV": {"HSE06": -0.03, "LAK": 0.17, "r²SCAN": -0.02, "PBEsol": 0.07}, "electron_barrier_of_the_clean_interface_eV": {"HSE06": 1.88, "LAK": 1.63, "r²SCAN": 1.53, "PBEsol": 1.1}, "shift_of_that_barrier_eV": {"HSE06": -0.19, "LAK": -0.2, "r²SCAN": -0.17, "PBEsol": -0.15}, "agreement_of_the_functionals": {"formation_energy": "within 0.05 eV of zero in some, with a spread of 0.20 eV", "shift_of_the_barrier": "the same sign in all, with a spread of 0.05 eV, or 28% of its mean size"}, "relaxed_structure": {"r²SCAN": {"bonds_angstrom": {"Mg246": {"O84": 1.96, "O189": 2.0, "O115": 2.01, "O110": 2.07}}, "new_bonds_between_host_atoms_angstrom": {"O87–Al177": 2.22, "O94–Al141": 1.82, "O99–Al159": 2.02, "Al100–O163": 2.15, "O103–Al141": 1.77, "O113–Al186": 2.2, "Al125–O204": 2.03, "O126–Al136": 1.8, "O126–Al232": 1.75, "Al203–O210": 1.92}, "broken_bonds_angstrom": {"Mo66–O86": 2.85, "Mo76–Al232": 3.29, "O98–Al203": 2.61, "O126–Al141": 3.52, "O126–Al228": 3.59, "Al135–O198": 2.68, "Al141–O204": 2.5, "Al153–O210": 2.73, "O161–Al215": 3.33}, "largest_move_of_a_host_atom_angstrom": {"within 5 Å": 1.27, "beyond": 1.83}, "near_atoms_angstrom": {"Mg246": [0.0, 0.0, 0.0], "O84": [0.32, 1.02, -1.64], "O189": [0.85, 0.78, 1.63], "O115": [-1.56, 0.93, 0.85], "O110": [-0.78, -1.86, -0.46], "O103": [1.92, -1.62, 0.79], "Al153": [-0.68, 1.11, 2.38], "Al125": [0.39, -2.97, 0.48], "O169": [-2.95, 0.16, -1.36], "Mo73": [1.39, -0.17, -2.95], "Al238": [-3.21, 0.45, 0.48], "Mo74": [-1.43, 0.71, -2.87], "O217": [0.15, -2.47, 2.24], "Al199": [2.75, -1.82, -0.78], "Al143": [2.28, 0.71, 2.56], "O133": [2.99, 2.0, -0.31], "Mo78": [-0.98, -2.16, -2.84]}}}, "other_minima_without_the_electronic_search": {"r²SCAN": [{"eV_higher": 0.85, "bonded_to": "four O"}, {"eV_higher": 0.89, "bonded_to": "four O"}, {"eV_higher": 1.21, "bonded_to": "four O"}]}, "electrons": {"HSE06": {"oxide_edges_nearest_the_defect_in_the_clean_stack_eV": {"valence": -3.57, "conduction": 1.87}, "those_edges_as_the_layer_of_defects_shifts_them_eV": {"valence": -3.82, "conduction": 1.62}, "peaks_that_it_adds_in_that_gap": "none found", "bader_electrons_gained_by_the_electrode": -0.52, "bader_charges": {"Mg246": 1.76, "O84": -1.33, "O189": -1.71, "O115": -1.7, "O110": -1.66}, "their_changes_from_the_clean_stack": {"O84": 0.12, "O189": 0.01, "O115": 0.01, "O110": -0.05}, "spin_on_the_near_atoms_muB": 0.0, "shift_of_the_oxide's_bands_eV_by_distance_from_that_interface": {"4 Å": -0.23, "7 Å": -0.2, "10 Å": -0.04, "12 Å": -0.1, "15 Å": -0.05}}, "LAK": {"oxide_edges_nearest_the_defect_in_the_clean_stack_eV": {"valence": -2.87, "conduction": 1.62}, "those_edges_as_the_layer_of_defects_shifts_them_eV": {"valence": -3.11, "conduction": 1.37}, "peaks_that_it_adds_in_that_gap": "none found", "bader_electrons_gained_by_the_electrode": -0.61, "bader_charges": {"Mg246": 1.76, "O84": -1.34, "O189": -1.72, "O115": -1.71, "O110": -1.66}, "their_changes_from_the_clean_stack": {"O84": 0.12, "O189": 0.01, "O115": 0.01, "O110": -0.05}, "spin_on_the_near_atoms_muB": 0.0, "shift_of_the_oxide's_bands_eV_by_distance_from_that_interface": {"4 Å": -0.24, "7 Å": -0.21, "10 Å": -0.04, "12 Å": -0.1, "15 Å": -0.05}}, "r²SCAN": {"oxide_edges_nearest_the_defect_in_the_clean_stack_eV": {"valence": -2.85, "conduction": 1.52}, "those_edges_as_the_layer_of_defects_shifts_them_eV": {"valence": -3.09, "conduction": 1.29}, "peaks_that_it_adds_in_that_gap": "none found", "bader_electrons_gained_by_the_electrode": -0.49, "bader_charges": {"Mg246": 1.76, "O84": -1.31, "O189": -1.71, "O115": -1.71, "O110": -1.66}, "their_changes_from_the_clean_stack": {"O84": 0.13, "O189": 0.01, "O115": 0.01, "O110": -0.06}, "spin_on_the_near_atoms_muB": 0.0, "shift_of_the_oxide's_bands_eV_by_distance_from_that_interface": {"4 Å": -0.23, "7 Å": -0.19, "10 Å": -0.02, "12 Å": -0.09, "15 Å": -0.04}}, "PBEsol": {"oxide_edges_nearest_the_defect_in_the_clean_stack_eV": {"valence": -2.52, "conduction": 1.09}, "those_edges_as_the_layer_of_defects_shifts_them_eV": {"valence": -2.73, "conduction": 0.89}, "peaks_that_it_adds_in_that_gap": "none found", "bader_electrons_gained_by_the_electrode": -0.33, "bader_charges": {"Mg246": 1.73, "O84": -1.26, "O189": -1.68, "O115": -1.67, "O110": -1.61}, "their_changes_from_the_clean_stack": {"O84": 0.13, "O189": 0.01, "O115": 0.02, "O110": -0.06}, "spin_on_the_near_atoms_muB": 0.0, "shift_of_the_oxide's_bands_eV_by_distance_from_that_interface": {"4 Å": -0.19, "7 Å": -0.16, "10 Å": -0.02, "12 Å": -0.08, "15 Å": -0.04}}}, "run_times": ["search of the defect's forms with the learned potential PET-MAD (245 atoms): 303 s on 16 vCPUs (AMD EPYC).", "relaxation with r²SCAN, 7 runs (245 atoms): 64 to 1,181 s each on 16 vCPUs (AMD EPYC, AMD EPYC 9755, Intel Xeon, Intel Xeon 6975P-C).", "single point with r²SCAN, 4 runs (245 atoms): 315 to 1,307 s each on 16 vCPUs (AMD EPYC, Intel Xeon, Intel Xeon 6975P-C).", "relaxations with a learned potential, and not DFT (245 atoms): 11 s on one shared H100.", "single point with HSE06 (245 atoms): 140 s on one H200.", "single point with HSE06 (245 atoms): 176 s on one H100.", "single point with LAK (245 atoms): 856 s on 16 vCPUs (AMD EPYC).", "single point with LAK (245 atoms): 52 s on one H100.", "single point with PBEsol (245 atoms): 399 s on 16 vCPUs (AMD EPYC).", "single point with PBEsol (245 atoms): 24 s on one H100."]}